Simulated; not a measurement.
{"title": "On bare Cr₂O₃(01-12), TiF₄ converts the oxide: one Cr atom leaves with F ligands, and the rest of the reagent stays", "sort": "conversion", "process": "A model of a step in thermal atomic layer etching. Materials and reagents are varied systematically, so this pair needn't be a known or workable etch.", "surface": "bare Cr₂O₃(01-12). The reacting atom is one of the top Cr atoms, chosen for its low coordination. It starts with 5 O as neighbours.", "notation": "Each energy is that of its equation's right side less the left, so it's negative where energy is released. What isn't in square brackets is a gas.", "series": [{"series": "On oxides, TiF₄ converts the oxide: a metal atom leaves with F ligands, and the rest of the reagent stays", "what_changes": "the surface", "here": "bare Cr₂O₃(01-12)"}, {"series": "On bare Cr₂O₃(01-12), a reagent converts the oxide: one Cr atom leaves with F ligands, and the rest of the reagent stays", "what_changes": "the reagent", "here": "TiF₄"}], "method": {"slab": "The slab was cut from the crystal, at r²SCAN+rVV10's lattice, as a stoichiometric and nonpolar one whose ending the learned potential PET-MAD chose. Both its sides were relaxed in r²SCAN+rVV10 before its lowest atoms were held. Its ions start in high spin, in an antiferromagnetic order. The searches for lower electronic states keep that order, and no Hubbard U is used. For this record DFT relaxed all but the 40 held atoms of the slab's 150 (Cr₆₀O₉₀), in a periodic cell of 11.22 by 11.79 Å at 86° (1.32 nm²) that is 30 Å high.", "dft": "Plane-wave PAW DFT in our DFT code, with a cutoff of 570 eV (around which the plane waves fade out), the Γ point alone, Gaussian smearing of 0.02 eV and a dipole correction. Each gas is one molecule in a box, at the same cutoff. Structures were converged on r²SCAN+rVV10's own forces, to 0.03 eV/Å unless a doubt says otherwise, by our optimiser, in which a learned potential only chooses the next point. Each energy is then a single point with a search for lower electronic states, magnetic ones included. The values in HSE06-D3(BJ), rev-vdW-DF2, RPBE and ωB97M-V are such single points on r²SCAN+rVV10's structures, and not those methods' own minima or saddles. RPBE has no dispersion term, so can put a state that dispersion binds, as it does a large adsorbed molecule, far too high.", "search": "Each changed surface was searched with the potential PET-MAD-S 1.6, learned from r²SCAN without spin, with D3(BJ) added, in 432 relaxations from random starts, short hot dynamics, ligands placed anew and hops of anions. That potential was shown Ga in place of Cr. The lowest forms were then annealed and ranked again by a second learned potential, for further starts. Only forms in which every ligand is whole and bonded to some metal atom or the new centre, and no other metal atom has moved by over 1.6 Å, were counted. Those counts include a deeper search, from new starts and with more moves of anions, for the surface with 1 Ti in place of its Cr atom, and 1 F adsorbed. Molecules' shapes and spins were searched with the learned potential OrbMol-v2. DFT relaxed the lowest one or few of each, and its own lowest is given. A lower form may exist."}, "known_errors": ["This sort of step hasn't been checked against measurements on surfaces.", "A search with twice the effort and another seed led DFT to a form of one of the changed surfaces over 0.1 eV lower in 11 of 46 repeated cases (by up to 1.33 eV). Those repeats were made without any deeper search. On halides, slabs with 1.5 to 2.1 times the atoms changed 12 cases' energies by 0.076 eV on average (2.1% of their mean size), and by at most 0.22. VASP, on the same structures and where it found the same total moments, changed 26 cases' energies by 0.035 eV on average (1.3% of their mean size), and by at most 0.18. A finer k-mesh changed 24 cases' energies by 0.007 eV on average (0.2% of their mean size), and by at most 0.08.", "With two or more ligands on the atom, one search alone can miss a far lower form. ", "Molecules and crystals passed our check of the changes between like cases, against measured or tabulated enthalpies, which include the vibrations that these energies lack. r²SCAN+rVV10's mean errors, with their shares of the enthalpies' mean size, were 0.17 eV (5%) for 19 sublimations of halides, 0.10 eV (9%) for 13 gaseous dimers and adducts, 0.31 eV (33%) for 9 gas reactions that each exchange two to four F for Cl (half of it from InF₃ alone) and 0.33 eV (35%) for 4 reactions that form gaseous acetylacetonates. In the first two groups its values mostly lie above the enthalpies. On r²SCAN+rVV10's structures the four shares were 4, 8, 50 and 52% in HSE06-D3(BJ); 11, 10, 39 and 46% in rev-vdW-DF2; 43, 42, 41 and 53% in RPBE; 4, 5, 35 and 24% in ωB97M-V.", "Energies are electronic ones, extrapolated to no smearing, with no zero-point, thermal or entropy terms and no spin–orbit coupling. They hold for this slab and coverage, and the slab's size wasn't varied for this case.", "These are differences between minima. No barrier was calculated, nor any decomposition of the ligands, and each gas is the one written molecule, though some would condense or form larger ones.", "A conversion counts from the free reagent and the bare surface, so it includes the binding of all that stays. The merely adsorbed reagent may lie far lower, so a negative value doesn't show that the oxide is etched."], "values": [{"quantity": "energy of the conversion", "definition": "[the starting surface] + TiF₄ → [the surface with 1 Ti in place of its Cr atom, and 1 F adsorbed] + CrF₃", "eV": {"r²SCAN+rVV10": 1.05, "HSE06-D3(BJ)": 0.66, "rev-vdW-DF2": 0.89, "RPBE": 0.93, "ωB97M-V": 0.82}, "agreement": "The 4 methods with dispersion agree on the sign, and span 0.39 eV, or 37% of r²SCAN+rVV10's value. RPBE, without dispersion, has the same sign as r²SCAN+rVV10."}], "states": {"about": "All of these are r²SCAN+rVV10's, unless a key names another method. An atom's number is its place in the cell, and a bonded neighbour is any atom within about 1.3 times the sum of the covalent radii. Atoms' moments are Hirshfeld's. A slab's gap and edges are those of the whole thin slab at its k-points, surface states and underside included, so they aren't the material's own. Where a molecule has no bound empty level, its LUMO is a state of its box. The dipole is the whole cell's, and is positive where its positive end is on top. Numbers differ from state to state. Positions are those of the reacting atom, its ligands and their bonded neighbours, or of the atoms around a vacancy, with the vacuum along +z.", "each": [{"state": "the starting surface", "formula": "Cr₆₀O₉₀", "bonded_neighbours_Å": {"Cr60": "O133 1.88, O130 1.92, O131 1.94, O117 1.98, O127 2.04"}, "bonds_that_tie_it_to_the_surface_Å": {"Cr60": [1.88, 1.92, 1.94, 1.98, 2.04]}, "bader_charges_e": {"Cr60": 1.8}, "moments_muB": {"cell": 0.0, "Cr60": 2.66, "sizes on the other Cr": "2.56 to 2.66"}, "gap_eV": {"r²SCAN+rVV10": 1.7, "HSE06-D3(BJ)": 3.54}, "band_edges_from_the_vacuum_eV": {"r²SCAN+rVV10": {"highest_filled": -5.16, "lowest_empty": -3.45}, "HSE06-D3(BJ)": {"highest_filled": -6.39, "lowest_empty": -2.85}}, "dipole_e_Å": 0.0, "positions_Å": "Cr60 1.31 7.80 14.93; O117 2.99 8.68 14.37; O127 2.21 6.06 14.37; O130 0.54 7.76 13.18; O131 -0.12 6.57 15.38; O133 0.35 9.36 15.38"}, {"state": "TiF₄", "formula": "TiF₄", "bonded_neighbours_Å": {"Ti1": "F4 1.75, F5 1.75, F3 1.75, F2 1.75"}, "bader_charges_e": {"Ti1": 2.42, "F5": -0.61}}, {"state": "the surface with 1 Ti in place of its Cr atom, and 1 F adsorbed", "formula": "Cr₅₉TiO₉₀F", "other_starts_relaxed_by_dft_lie_higher_by_eV": [0.84], "bonded_neighbours_Å": {"Ti150": "F151 1.77, O132 1.83, O130 1.90, O116 2.04, O126 2.14, O129 2.26"}, "bonds_that_tie_it_to_the_surface_Å": {"Ti150": [1.83, 1.9, 2.04, 2.14, 2.26]}, "ligands'_bonds_to_metal_atoms_Å": ["F: F151–Ti150 1.77"], "bader_charges_e": {"Ti150": 2.35, "F151": -0.64}, "moments_muB": {"cell": -3.0, "Ti150": 0.0, "sizes on the other Cr": "2.56 to 2.66"}, "gap_eV": {"r²SCAN+rVV10": 1.61, "HSE06-D3(BJ)": 3.44}, "band_edges_from_the_vacuum_eV": {"r²SCAN+rVV10": {"highest_filled": -5.49, "lowest_empty": -3.87}, "HSE06-D3(BJ)": {"highest_filled": -6.73, "lowest_empty": -3.29}}, "dipole_e_Å": -0.24, "positions_Å": "O116 2.97 8.66 14.39; O126 2.21 6.07 14.39; O129 0.56 7.76 13.20; O130 -0.11 6.61 15.39; O132 0.39 9.36 15.38; Ti150 1.36 7.81 15.31; F151 2.08 7.64 16.92"}, {"state": "CrF₃", "formula": "CrF₃", "bonded_neighbours_Å": {"Cr1": "F4 1.72, F2 1.72, F3 1.72"}, "bader_charges_e": {"Cr1": 1.84, "F2": -0.61, "F3": -0.61, "F4": -0.61}, "moments_muB": {"molecule": 3.0, "Cr1": 2.91}, "homo_lumo_gap_eV": {"r²SCAN+rVV10": 2.16, "HSE06-D3(BJ)": 4.72}, "positions_Å": "Cr1 7.87 8.10 8.32; F2 6.65 7.05 8.96; F3 9.36 8.30 9.16; F4 7.59 8.94 6.84"}]}, "run_times": ["r²SCAN+rVV10 relaxation in our DFT code, with the learned potential PET-MAD choosing the steps, 3 runs (150 to 151 atoms): 341 to 1,134 s each on 16 vCPUs (AMD EPYC, Intel Xeon).", "r²SCAN+rVV10 single point in our DFT code, with a search for lower electronic states, 3 runs (150 to 151 atoms): 132 to 342 s each on 16 vCPUs (AMD EPYC, Intel Xeon, Intel Xeon 6975P-C).", "search for low forms with the learned potential PET-MAD and D3(BJ), 4 runs (151 to 152 atoms): 1,420 to 3,098 s each on 16 vCPUs (AMD EPYC, Intel Xeon).", "search for low forms with the learned potential PET-MAD and D3(BJ) (150 atoms): 2,952 s on 32 vCPUs (AMD EPYC).", "rev-vdW-DF2 single point in our DFT code, with a search for lower electronic states, 2 runs (150 to 151 atoms): 69 to 194 s each on 16 vCPUs (AMD EPYC, AMD EPYC 9755).", "RPBE single point in our DFT code, with a search for lower electronic states, 2 runs (150 to 151 atoms): 64 to 139 s each on 16 vCPUs (AMD EPYC, AMD EPYC 9755).", "HSE06-D3(BJ) single point in our DFT code, with a search for lower electronic states (150 atoms): 34 s on one H200.", "ωB97M-V single point in our DFT code, with a search for lower electronic states (150 atoms): 69 s on one H200.", "search for a molecule's low forms with the learned potential OrbMol-v2, 2 runs (4 to 5 atoms): 13 to 27 s each on 8 vCPUs (AMD EPYC, Intel Xeon).", "r²SCAN+rVV10 relaxation of a molecule in our DFT code, with the learned potential OrbMol-v2 choosing the steps, 2 runs (4 to 5 atoms): 35 to 58 s each on 16 vCPUs (AMD EPYC).", "r²SCAN+rVV10 single point of a molecule in our DFT code, with a search for lower electronic states, 2 runs (4 to 5 atoms): 60 to 62 s each on 8 vCPUs (AMD EPYC).", "rev-vdW-DF2 single point of a molecule in our DFT code, with a search for lower electronic states, 2 runs (4 to 5 atoms): 32 to 33 s each on 8 vCPUs (AMD EPYC).", "RPBE single point of a molecule in our DFT code, with a search for lower electronic states, 2 runs (4 to 5 atoms): 17 to 19 s each on 8 vCPUs (AMD EPYC).", "HSE06-D3(BJ) single point of a molecule in our DFT code, with a search for lower electronic states, 2 runs (4 to 5 atoms): 11 to 13 s each on one H200.", "ωB97M-V single point of a molecule in our DFT code, with a search for lower electronic states, 2 runs (4 to 5 atoms): 10 to 26 s each on one H200.", "anneals by molecular dynamics, and relaxations with a learned potential, and not DFT (151 atoms): 50 s on one shared H100.", "HSE06-D3(BJ) single point in our DFT code, with a search for lower electronic states (151 atoms): 30 s on one H100.", "ωB97M-V single point in our DFT code, with a search for lower electronic states (151 atoms): 75 s on one H100."]}